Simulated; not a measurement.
{"material": "amorphous Si₆₇Al₃₃ oxynitride with 65% N", "nominal_atomic_percent": {"Al": 13.84, "N": 37.75, "O": 20.32, "Si": 28.09}, "how_its_cells_were_made": "The learned potential PET-MAD-S 1.6 cooled 6 melts of about 100 atoms (starting temperature 3700 to 4300 K) at 81 to 95 K/ps, with its pressure corrected to DFT's, to 45% of their starting temperature, and then to 300 K in a few ps. VASP, in r²SCAN+rVV10 without spin, then relaxed each glass's atoms and volume at 0 K. Springs kept the hot anions from pairing. So fast a quench leaves more disorder than a real glass has, and the composition may really crystallise or unmix.", "cells": 6, "density": {"method": "The volume that VASP's r²SCAN+rVV10 gave after the learned potential's quench.", "known_error": "It was 4% from the measured density (root mean square) in 45 oxide glasses and dense films.", "g_per_cm3": 3.0}, "thermal_conductivity": {"method": "Calculated by the harmonic theory of Allen and Feldman, in r²SCAN+rVV10 without spin, by our plane-wave PAW DFT code. That relaxed each cell's atoms again at its volume, to 0.003 eV/Å, and found its force constants by perturbation theory, at 500 eV and Γ. They were interpolated to 4×4×4 wavevectors, with the long-ranged forces of the Born charges. A mode's diffusivity sums its couplings to the others by the heat flux, and we gave that sum's delta function a Gaussian's standard deviation of 1.6 to 1.7 meV, which is four spacings of the lower half of the modes. The modes have Bose–Einstein statistics, and the structure is frozen at every temperature. Anharmonicity, the long free paths of sound waves, any electrons' heat and a film's interfaces are left out.", "known_error": "It usually reads low, and it failed its check on films. For about 55 bulk oxide glasses at room temperature, it gave a median 0.8 of the measured value, and 0.65 to 1.1 for eight in ten. About a quarter of those were measured as diffusivities, which we multiplied by our own heat capacities. For 19 oxide and nitride films the median was 0.8 too, but that range was 0.5 to 1.6, and it predicted the changes between one laboratory's films no better than assuming none. In–Zn and In–Ga–Zn oxides read 0.45 to 0.75, and no oxide of Hf or Zr could be checked. Other temperatures are nearly unchecked, and the cold values can be much lower still, as Si₃N₄'s was at 100 K.", "numerical_tests": "In tests on three to fourteen oxide cells each, other k-points, a higher cutoff or HSE06 moved the value at 300 K by under 2%. Twice the atoms moved Al₂O₃'s by 2%, and SiO₂'s by −1 ± 8%. VASP's force constants, with our own sum, agreed within 3% in two cells.", "cautions": ["Some of these results are doubtful; see the notes after them."], "at_300_k_w_per_m_k": 1.35, "its_standard_error_over_the_cells": 0.02, "by_cell_at_300_k_w_per_m_k": {"1": 1.31, "2": 1.34, "3": 1.43, "4": 1.36, "5": 1.36, "6": 1.29}, "thermal_diffusivity_at_300_k_mm2_per_s": 0.624, "by_temperature_w_per_m_k": {"100 K": 0.504, "150 K": 0.808, "200 K": 1.04, "250 K": 1.22, "300 K": 1.35, "400 K": 1.52, "500 K": 1.63, "600 K": 1.69}, "notes_on_the_results": {"cautions": ["In cell 4, some interpolated modes away from Γ are imaginary, and are left out.", "In every cell, halving or doubling the Gaussian changes the value at 100 K by 10 to 16%."]}}, "minimum_thermal_conductivity": {"method": "Cahill and Pohl's formula, for comparison, with the speeds of sound from Voigt's averages of VASP's r²SCAN+rVV10 elastic constants. For those a learned potential proposed how the ions follow a strain.", "known_error": "For about 75 oxides and nitrides, the value at 300 K was a median 1.0 times the measured one, and 0.7 to 1.6 for eight in ten. Such cells' Young's moduli average about a fifth under the measured ones, so the speeds are probably a tenth low.", "longitudinal_and_transverse_speeds_km_per_s": [9.06, 5.14], "at_300_k_w_per_m_k": 1.5, "at_high_temperature_w_per_m_k": 2.2}, "thermodynamics": {"method": "Our harmonic sums over the same r²SCAN+rVV10 modes of our DFT code, at constant volume.", "known_error": "They weren't checked against measurements. They leave out anharmonicity, expansion, the glass transition and the configurational entropy.", "heat_capacity_j_per_g_k": {"100 K": 0.188, "150 K": 0.346, "200 K": 0.491, "250 K": 0.615, "300 K": 0.72, "400 K": 0.873, "500 K": 0.974, "600 K": 1.04}, "vibrational_entropy_at_300_k_j_per_k_and_mole_of_atoms": 11.3, "zero_point_energy_mev_per_atom": 105.0}, "vibrations": {"method": "Our sums over the same harmonic r²SCAN+rVV10 modes and Allen–Feldman diffusivities of our DFT code, with the cells pooled. A participation ratio is 1 where all atoms share a mode's energy equally.", "known_error": "They weren't checked against measurements. In four cells of various glasses, VASP's wavenumbers agreed within about 5 cm⁻¹ (root mean square). So small a cell describes the lowest band poorly, and overstates a localised mode's participation ratio.", "columns": ["per cent of the modes", "their mean diffusivity in mm²/s", "per cent of the conductivity at 300 K", "their mean participation ratio at Γ", "per cent of the infrared intensity at Γ, by the Born charges of every cell"], "by_wavenumber_per_cm": {"0 to 100": [1.4, 2.097, 7.8, 0.18, 0.1], "100 to 200": [8.5, 0.913, 20.3, 0.45, 0.9], "200 to 300": [12.7, 0.741, 22.9, 0.46, 1.9], "300 to 400": [13.8, 0.668, 20.2, 0.48, 4.1], "400 to 500": [12.0, 0.539, 12.4, 0.48, 8.4], "500 to 600": [9.4, 0.463, 6.9, 0.43, 8.0], "600 to 700": [9.1, 0.35, 4.2, 0.37, 9.5], "700 to 800": [8.3, 0.225, 1.9, 0.27, 15.5], "800 to 900": [7.5, 0.212, 1.3, 0.21, 19.1], "900 to 1000": [8.3, 0.222, 1.1, 0.19, 17.1], "1000 to 1100": [5.7, 0.264, 0.7, 0.17, 10.6], "1100 to 1200": [2.9, 0.212, 0.2, 0.08, 4.2], "1200 to 1300": [0.5, 0.051, 0.0, 0.02, 0.6], "1300 to 1400": [0.1, 0.013, 0.0, 0.02, 0.1]}}, "dielectric_response": {"method": "Perturbation theory in r²SCAN+rVV10 by our DFT code, on a shifted 2×2×2 mesh, with the ions' part from the harmonic modes at Γ. One soft mode can dominate that part in a cell, so these are medians over every cell.", "known_error": "These weren't themselves checked against measurements. In 356 oxide cells both constants were a median 2% above those of a method in VASP, whose static constant erred by about 25% against measured oxides. That one was 1.6 to 1.8 times too high for five of nine films with much La or Zr, and only 0.4 to 0.6 of the four highest measured constants, those of Nb₂O₅, SrTa₂O₆, LaLuO₃ and a bismuth borate.", "electronic_dielectric_constant": 3.62, "static_dielectric_constant": 8.61, "mean_born_charges_e": {"Al": 2.8, "N": -2.35, "O": -2.0, "Si": 3.22}}, "run_times": ["r²SCAN+rVV10 relaxation, perturbation theory with a field and Allen–Feldman sums in our DFT code, 6 runs (98 to 103 atoms): 315 to 414 s each on 16 vCPUs (AMD EPYC)."]}